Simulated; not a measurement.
{"formula": "SmO(OH)", "space_group": "P2_1/m", "property": "band gap", "method": {"name": "HSE06, without phonons or spin–orbit coupling", "program": "our DFT code", "known_error": "In our tests on crystals other than halides to which it gave 4 to 6 eV, HSE06 missed 14 measured band gaps by 0.4 eV on average, nearly always too narrow, and 28 edges of absorption by as much, either way."}, "notes": ["Real 4f levels can lie within the gap, and absorb light below it.", "Coordinates of k are in the reciprocal axes of the conventional cell.", "The remaining notes are on the crystal's structure and ground state.", "Sm is calculated as trivalent, with its 4f electrons held in the core, so their moment and levels are left out. Its PAW file is pslibrary's, regenerated with an added f projector that was set by agreement with VASP.", "Sm's empty 4f level may really lie below the conduction band, and narrow the gap."], "values": {"band_gap_eV": 5.47, "gap_type": "indirect", "valence_top_at": "zone-boundary point k = (0, 0, 0.5)", "conduction_bottom_at": "Γ", "least_direct_gap_eV": 5.58, "least_direct_gap_at": "Γ"}, "structure": {"cell": {"a": 4.376, "b": 3.759, "c": 6.148, "beta": 108.68}, "sites": [["Sm", "2e", 0.1667, 0.25, 0.3095], ["O", "2e", 0.7362, 0.25, 0.4542], ["O", "2e", 0.7469, 0.25, 0.9388], ["H", "2e", 0.5219, 0.25, 0.9258]], "relaxed_in": "r²SCAN", "starting_structure": "a calculated one from the Materials Project"}, "ground_state": {"method": "r²SCAN", "program": "our DFT code", "energy_above_hull_meV_per_atom": 0, "band_gap_eV": 4.48, "magnetic_order_without_4f_moments": "none"}, "run_times": {"this_property": ["Our DFT code, HSE06 single point with band energies (8 atoms, 75 k-points, bands at 1 k-point): 16 s on 16 vCPUs (AMD EPYC)."]}}